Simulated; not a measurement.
{"formula": "Y4CoCr3O12", "space_group": "P-1", "property": "lattice thermal conductivity", "of": {"temperature_K": 300}, "method": {"name": "the phonons' Boltzmann equation with three-phonon, four-phonon and isotope scattering but none by spins, and wave-like tunnelling between branches, on forces from r²SCAN+U", "program": "The DFT code, phono3py 4.13 and FourPhonon 1.3, with our own scripts for the force constants", "known_error": "In our test of r²SCAN near 300 K on 44 crystals that are bonded in three dimensions, it lay typically 13% above single crystals' measured values and 50% above polycrystals', and one in ten was off by a factor of 2. None of those was a metal or a magnet, or held hydrogen."}, "notes": ["The crystal is taken as perfectly ordered, and any mixing of its elements on one kind of site, as in a solid solution, would usually lower the conductivity, and greatly if their masses differ widely.", "The conductivity is a mean over directions, for the perfect lattice as it is at 0 K, whether or not that survives to this temperature.", "The force constants were fitted to the forces in 142 randomly displaced supercells, with Born charges found by perturbation theory with PBEsol+U, on the crystal as relaxed in that, with a U of 3.32 eV on Co and 2.8 eV on Cr.", "The forces are those of the ferrimagnetic state that was calculated, at 0 K. Heat that the spins carry is left out, and so is their scattering of phonons. That scattering would lower the lattice's part, above all where the spins are disordered. In our test at 300 K, MnF₂, MnO and MnTe, and NiO and Fe₂O₃ with a U, came out at 0.7 to 1.4 times their measured conductivities, but Cr₂O₃ at 3.4 times.", "The strongest bonds set the cubic forces' share, which says little of a loosely held atom.", "The carriers' medians are weighted by the heat that each mode carries, and that of the free path needn't be the product of the other two. These medians follow whichever modes still carry the heat, so more scattering can raise them.", "Branches are counted from the lowest at each wavevector.", "The phonons' mesh has 315 wavevectors, and a listed mode's share of the heat is that of all its equivalent wavevectors together. The modes nearest Γ also stand for the longer waves that the mesh misses, so their shares, and those of the lowest frequencies, depend on the mesh.", "Tunnelling between branches is in the conductivity, and is left out of the shares of the heat and of the medians.", "An element's sites are numbered in the order in which the structure lists them.", "The heat capacity and the diffusivity too are the vibrations' alone.", "Wavevectors q are in the reciprocal axes of the conventional cell.", "The remaining notes are on the crystal's structure and ground state.", "In our tests on oxides, the gap in r²SCAN with a U missed measured ones by 0.5 eV on average, and was about as often too wide as too narrow.", "r²SCAN+U can choose the wrong magnetic order, or give one to a crystal that really has none."], "values": {"conductivity_W_per_m_K": 9.9, "conductivity_by_axis_W_per_m_K": {"a": 10, "b": 9.6, "c": 9.9}, "isotopically_pure_conductivity_W_per_m_K": 9.9, "conductivity_in_100_nm_grains_W_per_m_K": 5.8, "conductivity_by_axis_within_one_100_nm_grain_W_per_m_K": {"a": 5.7, "b": 5.7, "c": 6.0}, "frequency_below_which_heat_is_carried_in_100_nm_grains_cm-1": {"50%": 96, "90%": 284}, "percent_of_heat_by_the_lowest_three_branches_in_100_nm_grains": 65, "lattice_thermal_diffusivity_mm2_per_s": 3.4, "isochoric_heat_capacity_MJ_per_m3_K": 2.91, "heat_carriers": {"median_free_path_nm": 72, "median_speed_km_per_s": 3.9, "median_lifetime_ps": 15, "percent_of_heat_capacity_that_carries_half_the_heat": 0.5}, "frequency_below_which_heat_is_carried_cm-1": {"50%": 79, "90%": 229}, "percent_of_heat_by_frequency_cm-1": {"0 to 50": 17, "50 to 100": 52, "100 to 150": 15, "150 to 200": 4, "200 to 250": 5, "250 to 300": 3, "over 300": 5}, "percent_of_heat_by_branch": {"1": 25, "2": 24, "3": 30, "4": 2, "5": 1, "6": 1, "7 to 60": 17}, "modes_that_carry_the_most_heat": [{"branch": 3, "at": "q = (1/9, 0, 0)", "equivalent_wavevectors": 2, "frequency_cm-1": 52, "speed_km_per_s": 7.2, "lifetime_ps": 65, "percent_of_heat": 6.5}, {"branch": 3, "at": "q = (0, 1/7, 0)", "equivalent_wavevectors": 2, "frequency_cm-1": 63, "speed_km_per_s": 7.0, "lifetime_ps": 36, "percent_of_heat": 4.4}, {"branch": 3, "at": "q = (0, 0, 1/5)", "equivalent_wavevectors": 2, "frequency_cm-1": 67, "speed_km_per_s": 7.2, "lifetime_ps": 23, "percent_of_heat": 3.1}, {"branch": 2, "at": "q = (0, 0, 1/5)", "equivalent_wavevectors": 2, "frequency_cm-1": 42, "speed_km_per_s": 4.6, "lifetime_ps": 38, "percent_of_heat": 2.1}, {"branch": 1, "at": "q = (0, 0, 1/5)", "equivalent_wavevectors": 2, "frequency_cm-1": 36, "speed_km_per_s": 4.0, "lifetime_ps": 50, "percent_of_heat": 2.1}, {"branch": 2, "at": "q = (0, 1/7, 0)", "equivalent_wavevectors": 2, "frequency_cm-1": 40, "speed_km_per_s": 4.5, "lifetime_ps": 37, "percent_of_heat": 1.9}, {"branch": 1, "at": "q = (1/9, 0, 0)", "equivalent_wavevectors": 2, "frequency_cm-1": 29, "speed_km_per_s": 4.0, "lifetime_ps": 64, "percent_of_heat": 1.9}, {"branch": 3, "at": "q = (1/9, 1/7, 0)", "equivalent_wavevectors": 2, "frequency_cm-1": 85, "speed_km_per_s": 7.1, "lifetime_ps": 16, "percent_of_heat": 1.6}], "heat_capacity_weighted_anharmonic_linewidth_percent_of_frequency": 1.3, "cubic_forces_at_classical_thermal_displacements_percent_of_harmonic": 14, "four_phonon_percent_of_heat_carrying_phonons_scattering": 5, "tunnelling_percent_of_conductivity": 4}, "structure": {"cell": {"a": 5.223, "b": 5.51, "c": 7.506, "alpha": 90.28, "beta": 90.11, "gamma": 90.1}, "sites": [["Y", "2i", 0.0164, 0.4309, 0.2478], ["Y", "2i", 0.4806, 0.9334, 0.2481], ["Co", "1a", 0, 0, 0], ["Cr", "1b", 0, 0, 0.5], ["Cr", "1e", 0.5, 0.5, 0], ["Cr", "1h", 0.5, 0.5, 0.5], ["O", "2i", 0.105, 0.9664, 0.7539], ["O", "2i", 0.1921, 0.7017, 0.0529], ["O", "2i", 0.1926, 0.6978, 0.4471], ["O", "2i", 0.3017, 0.197, 0.0531], ["O", "2i", 0.3065, 0.1976, 0.4462], ["O", "2i", 0.3969, 0.4658, 0.7505]], "relaxed_in": "r²SCAN+U (U = 2.3 eV on Co and 1 eV on Cr)", "starting_structure": "a guess, made by putting other elements into another crystal's structure, and relaxing or resizing it with learned potentials"}, "ground_state": {"method": "r²SCAN+U", "program": "dft", "energy_above_hull_meV_per_atom": 4, "magnetic_order": "ferrimagnetic"}, "notes_on_the_results": {"notes": ["The conductivity would be 5% higher without four-phonon scattering, and unchanged in the relaxation-time approximation.", "Our own correction for the longest sound waves, which phono3py's mesh samples poorly, gives 18% of the conductivity.", "The grains' walls are taken to scatter every phonon. The conductivity in grains includes 0.43 W/(m K) of tunnelling, which was calculated again with the walls' scattering added to the modes' widths. The values by axis within one grain include tunnelling.", "Tunnelling isn't calculated again for the mean values without four-phonon scattering and with one isotope of each element, but is held at 0.43 W/(m K).", "By the fitted force constants, the lowest optical mode at Γ is 114 cm⁻¹, with 73% of its kinetic energy on Y (38% on Y2 and 36% on Y1) and 16% on O; and the lowest mode of the waves that double the cell, at q = (0, 0, 1/2), is 84 cm⁻¹, moving the atoms mostly along a, with 56% of its kinetic energy on Y (32% on Y2 and 24% on Y1), 22% on Cr (12% on Cr1 and 10% on Cr3) and 22% on O. A mode can be low because its atoms are heavy, so these shares needn't show which atom is held most loosely.", "A separate calculation of its harmonic spectrum, by frozen waves, found no imaginary mode at its own wavevectors."]}, "run_times": {"this_property": ["Drawing of randomly displaced supercells: 4 s on 4 vCPUs (Intel Xeon).", "r²SCAN+U single point, 146 runs (spin-polarised): from 32 s (60 atoms, 12 k-points) to 4.8 min (100 atoms, 18 k-points) on 16 vCPUs, summing to 4.6 h.", "PBEsol+U single point (20 atoms, 48 k-points, spin-polarised): 26 s on 4 vCPUs (AMD EPYC).", "PBEsol+U single point (20 atoms, 192 k-points, spin-polarised): 29 s on 16 vCPUs (AMD EPYC).", "PBEsol+U relaxation (20 atoms, 48 k-points, spin-polarised, 5 steps): 18 s on 16 vCPUs (AMD EPYC).", "PBEsol+U single point with band energies, 2 runs (20 atoms, 192 k-points, spin-polarised): 29 s (bands at 52 k-points) and 39 s (bands at 154 k-points) on 16 vCPUs (AMD EPYC).", "PBEsol+U DFPT permittivity and Born charges with their ground state (20 atoms, 72 k-points, further k-points of its own for the field's response, spin-polarised): 3.6 min on 16 vCPUs (Intel Xeon).", "phono3py and FourPhonon, phonon Boltzmann transport with three-phonon scattering and randomly sampled four-phonon processes, after a fit of force constants to given forces (20 atoms, 315 three-phonon q-points): 12 min on 16 vCPUs (Intel Xeon).", "Together these used 78 vCPU-hours."]}}